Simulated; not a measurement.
{"formula": "Ca3Mg2Zn", "space_group": "P4/mmm", "property": "orbital make-up of the electronic states", "method": {"name": "r²SCAN, with Löwdin's projections of the states", "program": "our DFT code", "known_error": "In our tests on 61 crystals, our DFT code and VASP agreed within 0.05 eV on a centre and 1 point on a share nine times in ten, but another choice of orbitals often changes a share by 10 to 60% of itself, and typically moves a centre by 0.1 eV, or by 0.3 for an early metal's d and 0.7 for a metal's p."}, "notes": ["Our DFT code projects the states on free atoms' orbitals, made orthogonal by Löwdin's method, and our own script averages over energy, so counts and shares are approximate.", "A shell's centre is the mean energy of the middle 80% of its filled states, over all its element's atoms, and its marks are the means around their 10% and 90% points. Its count includes its share of the bonds, so a formally empty shell has one too.", "In our tests against measurement (in arXiv:1505.05245 and arXiv:2007.11150), r²SCAN put the d states of Zn and Cd 1.6 to 3.2 eV too high.", "Energies are from the Fermi level, and states are counted down to −17 eV. A shell may have gaps between its marks, so its centre is a mean and needn't be a level. Weight in a distant band can pull a mark far out, and the centre too.", "Densities of states are of both spins, and are converged to about 5%, except beside narrow peaks and in dips. Those at the Fermi level are averaged over about 0.1 eV, so beside a steep edge they take in its tail.", "The empty d shell of Ca is projected on for the shares, and not for the counts.", "The d shell of Ca is wide enough to take in part of the neighbours' states, so its weight at the Fermi level can be too high."], "caution": "Some of these results are doubtful; see the notes after them.", "structure": {"cell": {"a": 3.764, "c": 12.228}, "sites": [["Ca", "1a", 0, 0, 0], ["Ca", "2g", 0, 0, 0.3563], ["Mg", "2h", 0.5, 0.5, 0.1767], ["Zn", "1d", 0.5, 0.5, 0.5]], "relaxed_in": "r²SCAN", "starting_structure": "a calculated one from the Alexandria database"}, "values": {"filled_shells": {"Zn 3d": {"electrons_per_atom": 10.0, "centre_eV": -7.11, "lower_mark_eV": -7.2, "upper_mark_eV": -7.0}}, "states_at_the_fermi_level_per_eV_per_atom": 0.72, "mean_states_per_eV_per_atom_in_ranges_from_the_fermi_level": {"−1.5 to 0 eV": 0.6, "−0.3 to 0 eV": 0.81, "0 to 0.3 eV": 0.65, "0 to 1.5 eV": 0.59}, "shares_at_the_fermi_level_percent": {"Ca 3d": 54, "the rest": 46}, "states_at_the_fermi_level_per_eV_per_atom_of_its_element": {"Ca 3d": 0.78, "Zn 3d": 0.006}}, "ground_state": {"method": "r²SCAN", "program": "our DFT code", "energy_above_hull_meV_per_atom": 24, "magnetic_order": "none"}, "notes_on_the_results": {"notes": ["Within 1.5 eV of the Fermi level the density of states, per eV and atom and averaged over about 0.1 eV, is highest (0.85) at −0.25 eV. Within 1.5 eV of the Fermi level it is lowest (0.38) at the lower end of that range.", "The rest of the states lies in shells that aren't named, such as most elements' outer s, or in no orbital, as between the atoms. At the Fermi level it is so large that the named shells are a poor description. Most metals' empty p shells aren't projected on, so their neighbours' counts and shares take in part of that weight."]}, "run_times": {"this_property": ["Our DFT code, r²SCAN single point with density of states, 2 runs (6 atoms, 300 k-points, 1,944-point k-mesh for the density of states): 31 to 32 s each on 4 vCPUs (AMD EPYC).", "Of these, the runs added for the analysis of the shells (methods run: r²SCAN) used 2.1 vCPU-minutes.", "Of these, the runs added for the analysis of the Fermi level (methods run: r²SCAN) used 2.1 vCPU-minutes.", "A calculation may also rest on runs that weren't added for it."]}}